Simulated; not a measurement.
{"formula": "Cu2SiO3", "space_group": "Imm2", "property": "band gap under pressure", "method": {"name": "r²SCAN, from cells of slightly less and more volume with the shape and atoms relaxed, at 0 K", "program": "dft", "known_error": "In our tests of r²SCAN on nine mostly stiff crystals without moments, the gap's dE/d ln V was on average 1.0 eV from the measured one and its dE/dP 7 meV per GPa, though a soft crystal's error per GPa can be many times that."}, "notes": ["The remaining notes are on the crystal's structure and ground state.", "r²SCAN binds monovalent Cu in oxides too weakly against divalent Cu and the metal, by about 0.1 eV for each Cu atom in our test against measurement. So it makes Cu₂O unstable against CuO and Cu, though the real one is stable.", "r²SCAN puts Cu's and Ag's filled d levels too high, so such a compound's gap is typically 0.8 to 1.5 eV too narrow, and can close."], "caution": "Some of these results are doubtful; see the notes after them.", "structure": {"cell": {"a": 2.834, "b": 10.689, "c": 4.382}, "sites": [["Cu", "4d", 0, 0.278, 0], ["Si", "2a", 0, 0, 0.0418], ["O", "2b", 0, 0.5, 0.341], ["O", "4d", 0, 0.1264, 0.2458]], "relaxed_in": "r²SCAN", "starting_structure": "a guess, made by putting other elements into a known structure and scaling its cell"}, "values": {"gap_slope_with_pressure_meV_per_GPa": 24.3, "gap_slope_with_log_volume_eV": -1.94, "least_direct_gap_slope_with_log_volume_eV": -2.24, "hydrostatic_bulk_modulus_GPa": 80.1}, "ground_state": {"method": "r²SCAN", "program": "dft", "energy_above_hull_meV_per_atom": 231, "band_gap_eV": 0.94, "magnetic_order": "none"}, "notes_on_the_results": {"notes": ["With 2% less and more volume (steps of 0.02 in ln V), and the shape and atoms relaxed, the pressure changes by +1.70 and −1.50 GPa, which is a bulk modulus of 80.1 GPa. Each 1% of volume changes a by 0.14%, b by 0.04% and c by 0.82%.", "The r²SCAN gap changes by +39 meV when squeezed and by −39 meV when stretched, so dE/d ln V is −1.94 eV and dE/dP is 24.3 meV per GPa.", "The least direct gap changes by +45 meV when squeezed and by −45 meV when stretched, so its dE/d ln V is −2.24 eV and its dE/dP is 28.0 meV per GPa.", "A small strain leads to a lower energy, so the structure may be unstable, and these results are for it with its symmetry kept.", "The remaining notes are on the crystal's structure and ground state.", "The crystal's relaxation moved far from the starting structure."]}, "run_times": {"this_property": ["r²SCAN relaxation in a fixed cell, 6 runs (6 atoms, 588 k-points): from 17 s (2 steps) to 27 s (5 steps) on 4 vCPUs (AMD EPYC), summing to 2.2 min.", "r²SCAN single point with band energies, 3 runs (6 atoms, 432 k-points, bands at 78 k-points): 13 to 14 s each on 4 vCPUs (AMD EPYC), summing to 40 s.", "Together these used 11 vCPU-minutes."]}}